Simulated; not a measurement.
{"formula": "LaYGa2", "space_group": "Fm-3m", "property": "plasma frequency and Fermi velocity", "method": {"name": "r²SCAN", "program": "The DFT code and BoltzTraP2 26.3.1", "known_error": "In our tests on 28 metals, its plasma frequencies missed the measured ones by 13% in the median and were mostly too high, most of all in the magnets Fe and FeSn, at 1.7 and 2.6 times the measured."}, "notes": ["BoltzTraP2 interpolated the bands from 84 irreducible k-points. The sums over the Fermi surface are at 300 K, without spin–orbit coupling. The plasma frequency is Drude's, unscreened. All electrons are taken to have one mean free path λ, which isn't calculated. Correlations that make electrons heavier are left out."], "caution": "The crystal's structure or ground state is in some doubt; see the notes after the results.", "values": {"plasma_frequency_eV": 4.06, "rms_fermi_velocity_1e5_m_per_s": 6.09, "resistivity_times_mean_free_path_1e-16_ohm_m2": 20.0}, "structure": {"cell": {"a": 7.346}, "sites": [["La", "4a", 0, 0, 0], ["Y", "4b", 0.5, 0.5, 0.5], ["Ga", "8c", 0.25, 0.25, 0.25]], "relaxed_in": "r²SCAN", "starting_structure": "a calculated one from the Alexandria database"}, "ground_state": {"method": "r²SCAN", "program": "dft", "energy_above_hull_meV_per_atom": 97, "magnetic_order": "none"}, "notes_on_the_results": {"notes": ["On their own k-mesh, these sums have 0.42 states per eV and atom at the Fermi level.", "The remaining notes are on the crystal's structure and ground state.", "Another structure of this formula, one from OQMD in space group Amm2, lies 76 meV per atom below the crystal."]}, "run_times": {"this_property": ["r²SCAN single point with band energies, 3 runs (4 atoms, 432 k-points): from 9 s (bands at 35 k-points) to 19 s (bands at 320 k-points) on 4 vCPUs (Intel Xeon), summing to 40 s.", "BoltzTraP2, band interpolation and Boltzmann transport, 2 runs (4 atoms): 6 s (3 bands, 35 irreducible k-points) and 8 s (4 bands, 84 irreducible k-points) on 4 vCPUs (AMD EPYC).", "Together these used 3.6 vCPU-minutes."]}}